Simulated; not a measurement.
{"material": "amorphous Al₀.₉Be₀.₁O₀.₈₈N₀.₃₈ on GaN", "family": "amorphous insulators on GaN and silicon carbide", "design": {"channel": "GaN", "host": "Al", "guest": "Be", "share": 0.1, "nitrogen": 0.3}, "what": "one periodic stack of amorphous Al₀.₉Be₀.₁O₀.₈₈N₀.₃₈ and GaN(0001), with two interfaces", "formula": "Al56Be6Ga120H18N146O60", "method": "Quenched from the melt with the learned potential PET-MAD, and partly relaxed in r²SCAN with the channel's inner planes held. The barriers use this stack's line-up, HSE06 edges for the channel, and dielectric-dependent PBE0 edges for the vibrating glass. The channel is two mirrored halves, whose backs are capped with hydrogen and face each other across a gap.", "check_against_measurements": {"summary": "Barriers for holes were compared with 18 photoemission values from three groups, mostly of simple oxides on GaN. A change of insulator within one group's values was 0.63 eV off, against 1.03 eV for predicting no change, but among the metal oxides alone it was hardly better than predicting no change. Barriers for electrons failed the same check (1.6 eV off, no better than no change), and oxynitrides, the interface's own dipole and the other properties are unchecked.", "properties": {"barrier for holes": {"bar": "missed, with an error in a change of 0.63 eV, where 0.5 was allowed and predicting no change gives 1.03", "least_change_taken_as_resolved": "0.65 eV"}}, "failed": {"barrier for electrons": "an error in a change of 1.63 eV, against a bar of 0.50 and 1.60 for predicting no change"}}, "known_limit": "Against 12 measured cases on GaN and SiC, ten of this method's conduction edges were within about 0.8 eV, as often high as low. MgO's was about 3 eV too low, and that of an oxide of Al and Ti 1.5 eV too high. So a change in the barrier for electrons between insulators was no better than predicting none.", "caveats": ["By our own rule, a cell is partly crystallised if its cations' strongest Bragg peak is over half a perfect crystal's. Glassy ones have 0.15 to 0.4 of it, and some lie between.", "The hybrid's gaps of these glasses can miss those of real films by about 2 eV either way. Silica's is 9.9 eV against a measured 8.9 (Afanas'ev and Stesmans, 2000), and MgO's barriers on GaN are 2.3 eV for holes and 0.1 for electrons, against a measured 1.2 and 2.8 (Supardan and colleagues, 2019)."], "against_photoemission": "This very pair wasn't compared. In the check's Al₂O₃ on GaN, the insulator's conduction edge over the channel's valence edge is 0.13 eV above the median of 3 series of measurements (whose values span 0.8 eV), and the barrier for holes is within 0.1 eV of the median of 2 series of measurements (whose values span 0.8 eV). Nitrogen moves the valence edge, and this design may miss by another amount.", "quench_ps": 13.8, "partly_crystallised": false, "strongest_bragg_peak_of_the_cations": 0.172, "barriers_ev": {"electrons": 1.281, "holes": 1.243}, "r2scan_gap_at_one_k_point_ev": 0.089, "largest_force_left_ev_angstrom": 0.343, "structure_from_learned_potential": {"lattice_angstrom": [[9.567, 5.524, 0.0], [-9.567, 5.524, 0.0], [0.0, 0.0, 45.94]], "sites_fractional": [["Ga", 0.0092, 0.5071, 0.6112], ["Ga", 0.1673, 0.8322, 0.6076], ["Ga", 0.0052, 0.0048, 0.609], ["Ga", 0.1788, 0.3382, 0.6087], ["Ga", 0.3368, 0.6672, 0.6123], ["Ga", 0.3374, 0.1659, 0.61], ["Ga", 0.5107, 0.5036, 0.6087], ["Ga", 0.6726, 0.8412, 0.6143], ["Ga", 0.4981, 0.0006, 0.6113], ["Ga", 0.6688, 0.333, 0.6122], ["Ga", 0.8336, 0.666, 0.6086], ["Ga", 0.8404, 0.1749, 0.6095], ["N", 0.1738, 0.669, 0.5963], ["N", 0.3338, 0.9989, 0.5951], ["N", 0.172, 0.1685, 0.5956], ["N", 0.3441, 0.5068, 0.5964], ["N", 0.5037, 0.8347, 0.5984], ["N", 0.5038, 0.3344, 0.5964], ["N", 0.6725, 0.6758, 0.5973], ["N", 0.8367, 0.0043, 0.5974], ["N", 0.6691, 0.1665, 0.5976], ["N", 0.8373, 0.4992, 0.5973], ["N", 0.0003, 0.8345, 0.5967], ["N", 0.0086, 0.3403, 0.5968], ["Ga", 0.168, 0.6664, 0.5538], ["Ga", 0.334, 0.0002, 0.5533], ["Ga", 0.1677, 0.1669, 0.5535], ["Ga", 0.3349, 0.5016, 0.5538], ["Ga", 0.5006, 0.8334, 0.5552], ["Ga", 0.5004, 0.3331, 0.554], ["Ga", 0.6672, 0.6689, 0.5541], ["Ga", 0.8328, 0.9998, 0.5544], ["Ga", 0.6665, 0.1664, 0.5545], ["Ga", 0.8336, 0.4988, 0.5543], ["Ga", 0.0, 0.8337, 0.5535], ["Ga", 0.001, 0.3344, 0.554], ["N", 0.0, 0.5, 0.5403], ["N", 0.1667, 0.8333, 0.5403], ["N", 0.0, 0.0, 0.5403], ["N", 0.1667, 0.3333, 0.5403], ["N", 0.3333, 0.6667, 0.5403], ["N", 0.3333, 0.1667, 0.5403], ["N", 0.5, 0.5, 0.5403], ["N", 0.6667, 0.8333, 0.5403], ["N", 0.5, 0.0, 0.5403], ["N", 0.6667, 0.3333, 0.5403], ["N", 0.8333, 0.6667, 0.5403], ["N", 0.8333, 0.1667, 0.5403], ["Ga", 0.0, 0.5, 0.4977], ["Ga", 0.1667, 0.8333, 0.4977], ["Ga", 0.0, 0.0, 0.4977], ["Ga", 0.1667, 0.3333, 0.4977], ["Ga", 0.3333, 0.6667, 0.4977], ["Ga", 0.3333, 0.1667, 0.4977], ["Ga", 0.5, 0.5, 0.4977], ["Ga", 0.6667, 0.8333, 0.4977], ["Ga", 0.5, 0.0, 0.4977], ["Ga", 0.6667, 0.3333, 0.4977], ["Ga", 0.8333, 0.6667, 0.4977], ["Ga", 0.8333, 0.1667, 0.4977], ["N", 0.1667, 0.6667, 0.4837], ["N", 0.3333, 1.0, 0.4837], ["N", 0.1667, 0.1667, 0.4837], ["N", 0.3333, 0.5, 0.4837], ["N", 0.5, 0.8333, 0.4837], ["N", 0.5, 0.3333, 0.4837], ["N", 0.6667, 0.6667, 0.4837], ["N", 0.8333, 1.0, 0.4837], ["N", 0.6667, 0.1667, 0.4837], ["N", 0.8333, 0.5, 0.4837], ["N", 0.0, 0.8333, 0.4837], ["N", 1.0, 0.3333, 0.4837], ["Ga", 0.1667, 0.6667, 0.4411], ["Ga", 0.3333, 1.0, 0.4411], ["Ga", 0.1667, 0.1667, 0.4411], ["Ga", 0.3333, 0.5, 0.4411], ["Ga", 0.5, 0.8333, 0.4411], ["Ga", 0.5, 0.3333, 0.4411], ["Ga", 0.6667, 0.6667, 0.4411], ["Ga", 0.8333, 1.0, 0.4411], ["Ga", 0.6667, 0.1667, 0.4411], ["Ga", 0.8333, 0.5, 0.4411], ["Ga", 0.0, 0.8333, 0.4411], ["Ga", 1.0, 0.3333, 0.4411], ["N", 0.0, 0.5, 0.4272], ["N", 0.1667, 0.8333, 0.4272], ["N", 0.0, 0.0, 0.4272], ["N", 0.1667, 0.3333, 0.4272], ["N", 0.3333, 0.6667, 0.4272], ["N", 0.3333, 0.1667, 0.4272], ["N", 0.5, 0.5, 0.4272], ["N", 0.6667, 0.8333, 0.4272], ["N", 0.5, 0.0, 0.4272], ["N", 0.6667, 0.3333, 0.4272], ["N", 0.8333, 0.6667, 0.4272], ["N", 0.8333, 0.1667, 0.4272], ["Ga", 0.0, 0.5, 0.3846], ["Ga", 0.1667, 0.8333, 0.3846], ["Ga", 0.0, 0.0, 0.3846], ["Ga", 0.1667, 0.3333, 0.3846], ["Ga", 0.3333, 0.6667, 0.3846], ["Ga", 0.3333, 0.1667, 0.3846], ["Ga", 0.5, 0.5, 0.3846], ["Ga", 0.6667, 0.8333, 0.3846], ["Ga", 0.5, 0.0, 0.3846], ["Ga", 0.6667, 0.3333, 0.3846], ["Ga", 0.8333, 0.6667, 0.3846], ["Ga", 0.8333, 0.1667, 0.3846], ["N", 0.1667, 0.6667, 0.3707], ["N", 0.3333, 1.0, 0.3707], ["N", 0.1667, 0.1667, 0.3707], ["N", 0.3333, 0.5, 0.3707], ["N", 0.5, 0.8333, 0.3707], ["N", 0.5, 0.3333, 0.3707], ["N", 0.6667, 0.6667, 0.3707], ["N", 0.8333, 1.0, 0.3707], ["N", 0.6667, 0.1667, 0.3707], ["N", 0.8333, 0.5, 0.3707], ["N", 0.0, 0.8333, 0.3707], ["N", 1.0, 0.3333, 0.3707], ["H", 0.3333, 1.0, 0.3485], ["H", 0.1667, 0.1667, 0.3485], ["H", 0.3333, 0.5, 0.3485], ["H", 0.5, 0.8333, 0.3485], ["H", 0.6667, 0.6667, 0.3485], ["H", 0.6667, 0.1667, 0.3485], ["H", 0.8333, 0.5, 0.3485], ["H", 0.0, 0.8333, 0.3485], ["H", 1.0, 0.3333, 0.3485], ["Ga", 0.006, 0.5022, 0.0], ["Ga", 0.1707, 0.8381, 0.9968], ["Ga", 0.9995, 0.9994, 0.0022], ["Ga", 0.1782, 0.3351, 0.9997], ["Ga", 0.3396, 0.6711, 0.0011], ["Ga", 0.3386, 0.1705, 0.0013], ["Ga", 0.5072, 0.5005, 0.0016], ["Ga", 0.6711, 0.8329, 0.0011], ["Ga", 0.5024, 0.0035, 0.0009], ["Ga", 0.6684, 0.334, 0.9965], ["Ga", 0.8393, 0.6648, 0.9987], ["Ga", 0.8358, 0.1689, 0.0081], ["N", 0.1718, 0.6709, 0.0131], ["N", 0.334, 0.0003, 0.0139], ["N", 0.1676, 0.1652, 0.0144], ["N", 0.3404, 0.5047, 0.0139], ["N", 0.5067, 0.838, 0.0139], ["N", 0.5055, 0.3356, 0.0149], ["N", 0.6741, 0.6681, 0.0142], ["N", 0.8329, 0.0001, 0.0154], ["N", 0.669, 0.1698, 0.0137], ["N", 0.8373, 0.4979, 0.0129], ["N", 0.0036, 0.8335, 0.0131], ["N", 0.0072, 0.3351, 0.0131], ["Ga", 0.1675, 0.6683, 0.0562], ["Ga", 0.3322, 0.9994, 0.0564], ["Ga", 0.1674, 0.1667, 0.0569], ["Ga", 0.3347, 0.5009, 0.0568], ["Ga", 0.5009, 0.8341, 0.0568], ["Ga", 0.5011, 0.3337, 0.0568], ["Ga", 0.668, 0.6663, 0.0568], ["Ga", 0.833, 0.9983, 0.0582], ["Ga", 0.6647, 0.1677, 0.0572], ["Ga", 0.833, 0.4993, 0.0558], ["Ga", 0.0008, 0.8323, 0.0562], ["Ga", 0.0031, 0.3359, 0.0573], ["N", 0.0, 0.5, 0.0705], ["N", 0.1667, 0.8333, 0.0705], ["N", 0.0, 0.0, 0.0705], ["N", 0.1667, 0.3333, 0.0705], ["N", 0.3333, 0.6667, 0.0705], ["N", 0.3333, 0.1667, 0.0705], ["N", 0.5, 0.5, 0.0705], ["N", 0.6667, 0.8333, 0.0705], ["N", 0.5, 0.0, 0.0705], ["N", 0.6667, 0.3333, 0.0705], ["N", 0.8333, 0.6667, 0.0705], ["N", 0.8333, 0.1667, 0.0705], ["Ga", 0.0, 0.5, 0.1131], ["Ga", 0.1667, 0.8333, 0.1131], ["Ga", 0.0, 0.0, 0.1131], ["Ga", 0.1667, 0.3333, 0.1131], ["Ga", 0.3333, 0.6667, 0.1131], ["Ga", 0.3333, 0.1667, 0.1131], ["Ga", 0.5, 0.5, 0.1131], ["Ga", 0.6667, 0.8333, 0.1131], ["Ga", 0.5, 0.0, 0.1131], ["Ga", 0.6667, 0.3333, 0.1131], ["Ga", 0.8333, 0.6667, 0.1131], ["Ga", 0.8333, 0.1667, 0.1131], ["N", 0.1667, 0.6667, 0.127], ["N", 0.3333, 1.0, 0.127], ["N", 0.1667, 0.1667, 0.127], ["N", 0.3333, 0.5, 0.127], ["N", 0.5, 0.8333, 0.127], ["N", 0.5, 0.3333, 0.127], ["N", 0.6667, 0.6667, 0.127], ["N", 0.8333, 1.0, 0.127], ["N", 0.6667, 0.1667, 0.127], ["N", 0.8333, 0.5, 0.127], ["N", 0.0, 0.8333, 0.127], ["N", 1.0, 0.3333, 0.127], ["Ga", 0.1667, 0.6667, 0.1696], ["Ga", 0.3333, 1.0, 0.1696], ["Ga", 0.1667, 0.1667, 0.1696], ["Ga", 0.3333, 0.5, 0.1696], ["Ga", 0.5, 0.8333, 0.1696], ["Ga", 0.5, 0.3333, 0.1696], ["Ga", 0.6667, 0.6667, 0.1696], ["Ga", 0.8333, 1.0, 0.1696], ["Ga", 0.6667, 0.1667, 0.1696], ["Ga", 0.8333, 0.5, 0.1696], ["Ga", 0.0, 0.8333, 0.1696], ["Ga", 1.0, 0.3333, 0.1696], ["N", 0.0, 0.5, 0.1835], ["N", 0.1667, 0.8333, 0.1835], ["N", 0.0, 0.0, 0.1835], ["N", 0.1667, 0.3333, 0.1835], ["N", 0.3333, 0.6667, 0.1835], ["N", 0.3333, 0.1667, 0.1835], ["N", 0.5, 0.5, 0.1835], ["N", 0.6667, 0.8333, 0.1835], ["N", 0.5, 0.0, 0.1835], ["N", 0.6667, 0.3333, 0.1835], ["N", 0.8333, 0.6667, 0.1835], ["N", 0.8333, 0.1667, 0.1835], ["Ga", 0.0, 0.5, 0.2261], ["Ga", 0.1667, 0.8333, 0.2261], ["Ga", 0.0, 0.0, 0.2261], ["Ga", 0.1667, 0.3333, 0.2261], ["Ga", 0.3333, 0.6667, 0.2261], ["Ga", 0.3333, 0.1667, 0.2261], ["Ga", 0.5, 0.5, 0.2261], ["Ga", 0.6667, 0.8333, 0.2261], ["Ga", 0.5, 0.0, 0.2261], ["Ga", 0.6667, 0.3333, 0.2261], ["Ga", 0.8333, 0.6667, 0.2261], ["Ga", 0.8333, 0.1667, 0.2261], ["N", 0.1667, 0.6667, 0.2401], ["N", 0.3333, 1.0, 0.2401], ["N", 0.1667, 0.1667, 0.2401], ["N", 0.3333, 0.5, 0.2401], ["N", 0.5, 0.8333, 0.2401], ["N", 0.5, 0.3333, 0.2401], ["N", 0.6667, 0.6667, 0.2401], ["N", 0.8333, 1.0, 0.2401], ["N", 0.6667, 0.1667, 0.2401], ["N", 0.8333, 0.5, 0.2401], ["N", 0.0, 0.8333, 0.2401], ["N", 1.0, 0.3333, 0.2401], ["H", 0.3333, 1.0, 0.2623], ["H", 0.1667, 0.1667, 0.2623], ["H", 0.3333, 0.5, 0.2623], ["H", 0.5, 0.8333, 0.2623], ["H", 0.6667, 0.6667, 0.2623], ["H", 0.6667, 0.1667, 0.2623], ["H", 0.8333, 0.5, 0.2623], ["H", 0.0, 0.8333, 0.2623], ["H", 1.0, 0.3333, 0.2623], ["N", 0.846, 0.6633, 0.9559], ["Al", 0.45, 0.0046, 0.8916], ["Al", 0.8498, 0.6524, 0.8924], ["O", 0.9511, 0.9953, 0.9624], ["Al", 0.0153, 0.6595, 0.9424], ["O", 0.9292, 0.8714, 0.7435], ["O", 0.6662, 0.4605, 0.704], ["O", 0.3978, 0.3091, 0.7421], ["N", 0.2044, 0.6807, 0.7172], ["O", 0.9658, 0.6666, 0.7004], ["O", 0.0347, 0.5158, 0.9587], ["Be", 0.8426, 0.5359, 0.7192], ["Al", 0.0971, 0.2192, 0.7726], ["O", 0.4989, 0.6903, 0.8106], ["O", 0.4578, 0.9208, 0.7535], ["O", 0.392, 0.4998, 0.862], ["O", 0.1491, 0.8198, 0.6502], ["N", 0.318, 0.1287, 0.6512], ["Al", 0.9922, 0.6664, 0.6629], ["N", 0.338, 0.2449, 0.8562], ["Al", 0.6648, 0.7593, 0.8838], ["Be", 0.7639, 0.2995, 0.7442], ["O", 0.1318, 0.0977, 0.7546], ["N", 0.6387, 0.3032, 0.7625], ["O", 0.1584, 0.9505, 0.7107], ["O", 0.0989, 0.5501, 0.7785], ["Al", 0.6556, 0.816, 0.8278], ["Al", 0.3297, 0.9513, 0.7802], ["N", 0.6749, 0.3474, 0.8488], ["O", 0.6758, 0.8064, 0.9596], ["Al", 0.9909, 0.9773, 0.8888], ["Al", 0.0336, 0.0187, 0.717], ["N", 0.6809, 0.8861, 0.6562], ["N", 0.1173, 0.0657, 0.918], ["Al", 0.023, 0.8359, 0.8383], ["O", 0.5198, 0.515, 0.959], ["O", 0.0641, 0.9482, 0.8065], ["Al", 0.4533, 0.2409, 0.7723], ["Al", 0.6825, 0.8461, 0.6993], ["Al", 0.8195, 0.0627, 0.805], ["O", 0.6846, 0.8493, 0.742], ["Al", 0.1146, 0.428, 0.9399], ["Be", 0.2887, 0.9639, 0.6542], ["Al", 0.2118, 0.1057, 0.8275], ["Al", 0.4931, 0.1647, 0.9412], ["O", 0.1202, 0.4289, 0.6969], ["O", 0.1865, 0.5385, 0.9091], ["Al", 0.8377, 0.8268, 0.9442], ["N", 0.5076, 0.6496, 0.9063], ["O", 0.6402, 0.3154, 0.6514], ["Al", 0.9538, 0.2427, 0.8901], ["Al", 0.4974, 0.1675, 0.6656], ["N", 0.8677, 0.0187, 0.7042], ["Al", 0.5135, 0.6697, 0.9458], ["O", 0.8812, 0.6752, 0.8539], ["Al", 0.6937, 0.3353, 0.8898], ["Al", 0.0367, 0.3577, 0.6618], ["Al", 0.5264, 0.4635, 0.7248], ["O", 0.51, 0.8311, 0.702], ["N", 0.452, 0.984, 0.6527], ["O", 0.3644, 0.3264, 0.9133], ["Al", 0.6739, 0.4941, 0.9435], ["Al", 0.2922, 0.8129, 0.839], ["O", 0.6031, 0.165, 0.9036], ["O", 0.1011, 0.3524, 0.8684], ["N", 0.2003, 0.3472, 0.6504], ["O", 0.9835, 0.2538, 0.9274], ["O", 0.8853, 0.2009, 0.6513], ["Al", 0.0156, 0.5904, 0.8069], ["N", 0.3526, 0.662, 0.6559], ["Al", 0.7569, 0.7239, 0.7398], ["Al", 0.2214, 0.3562, 0.7156], ["O", 0.4022, 0.9667, 0.8561], ["Al", 0.7178, 0.4932, 0.7714], ["Al", 0.2348, 0.3452, 0.8482], ["Al", 0.0863, 0.516, 0.8727], ["Al", 0.4857, 0.8104, 0.7846], ["Al", 0.5368, 0.1037, 0.7364], ["O", 0.8179, 0.1644, 0.8344], ["O", 0.4055, 0.837, 0.9088], ["O", 0.6472, 0.8849, 0.8631], ["Al", 0.7289, 0.5372, 0.8349], ["O", 0.8391, 0.9447, 0.8281], ["O", 0.3539, 0.195, 0.9615], ["N", 0.3747, 0.1276, 0.8052], ["N", 0.1741, 0.8304, 0.9539], ["O", 0.9879, 0.6282, 0.9045], ["O", 0.4693, 0.145, 0.704], ["O", 0.8355, 0.556, 0.8026], ["Al", 0.3865, 0.7654, 0.7306], ["N", 0.3468, 0.0527, 0.9143], ["O", 0.9006, 0.0727, 0.8813], ["O", 0.5581, 0.4404, 0.8131], ["O", 0.832, 0.646, 0.65], ["N", 0.6471, 0.3281, 0.9561], ["O", 0.2552, 0.6651, 0.8615], ["N", 0.0344, 0.5247, 0.6539], ["Al", 0.2749, 0.1455, 0.8921], ["Al", 0.194, 0.6092, 0.6792], ["O", 0.65, 0.6576, 0.8471], ["Al", 0.0746, 0.4901, 0.7368], ["N", 0.1833, 0.1869, 0.7017], ["O", 0.1543, 0.839, 0.763], ["O", 0.6469, 0.9373, 0.7987], ["Al", 0.3536, 0.6673, 0.8934], ["Be", 0.3378, 0.3193, 0.9469], ["O", 0.3586, 0.8371, 0.8033], ["Al", 0.4802, 0.4721, 0.893], ["N", 0.1537, 0.3787, 0.7505], ["Al", 0.185, 0.1743, 0.6623], ["N", 0.8332, 0.8094, 0.903], ["O", 0.396, 0.4824, 0.7026], ["O", 0.8716, 0.3449, 0.8832], ["Al", 0.0642, 0.1568, 0.9425], ["O", 0.6969, 0.695, 0.7009], ["O", 0.5307, 0.5213, 0.6508], ["O", 0.9883, 0.478, 0.8372], ["Be", 0.2036, 0.9849, 0.9325], ["O", 0.8436, 0.6173, 0.7473], ["O", 0.713, 0.1404, 0.735], ["Be", 0.7994, 0.0202, 0.8552], ["O", 0.6092, 0.5672, 0.7564], ["O", 0.4832, 0.0086, 0.9604], ["O", 0.3771, 0.7021, 0.9597], ["N", 0.67, 0.4907, 0.9016], ["Al", 0.4957, 0.85, 0.6636], ["N", 0.1671, 0.2508, 0.8103], ["Al", 0.2446, 0.512, 0.7793], ["Al", 0.6825, 0.5658, 0.6732], ["N", 0.2785, 0.4211, 0.8097], ["O", 0.3722, 0.0791, 0.7514], ["N", 0.1967, 0.3332, 0.9589], ["Al", 0.8266, 0.3221, 0.8436], ["Al", 0.3046, 0.1341, 0.7203], ["Al", 0.466, 0.5302, 0.8253], ["Al", 0.3499, 0.848, 0.9445], ["Al", 0.86, 0.0383, 0.6645], ["Al", 0.3719, 0.5041, 0.6639], ["O", 0.0116, 0.0369, 0.65], ["O", 0.3816, 0.6628, 0.761], ["O", 0.9052, 0.1184, 0.7714], ["O", 0.1168, 0.7523, 0.8259], ["Al", 0.0608, 0.9275, 0.7697], ["N", 0.1131, 0.9875, 0.861], ["Al", 0.794, 0.0369, 0.7396], ["Al", 0.4879, 0.2626, 0.8337], ["Al", 0.1105, 0.7815, 0.7241], ["O", 0.8944, 0.425, 0.7307]]}, "structure_after_r2scan": {"lattice_angstrom": [[9.567, 5.524, 0.0], [-9.567, 5.524, 0.0], [0.0, 0.0, 45.94]], "sites_fractional": [["Ga", 0.0055, 0.504, 0.6114], ["Ga", 0.1635, 0.8294, 0.6078], ["Ga", 0.001, 0.002, 0.609], ["Ga", 0.1748, 0.3351, 0.6088], ["Ga", 0.3329, 0.6641, 0.6123], ["Ga", 0.3333, 0.1628, 0.6101], ["Ga", 0.5068, 0.5014, 0.6087], ["Ga", 0.6685, 0.8397, 0.6142], ["Ga", 0.4934, 0.9977, 0.6116], ["Ga", 0.6644, 0.3302, 0.612], ["Ga", 0.8297, 0.663, 0.6086], ["Ga", 0.8371, 0.1726, 0.6097], ["N", 0.1701, 0.6665, 0.5962], ["N", 0.3298, 0.9961, 0.5951], ["N", 0.1682, 0.1656, 0.5955], ["N", 0.3402, 0.5041, 0.5962], ["N", 0.4998, 0.8324, 0.5982], ["N", 0.4999, 0.3323, 0.5963], ["N", 0.6692, 0.6737, 0.5973], ["N", 0.8332, 0.0024, 0.5972], ["N", 0.6657, 0.1637, 0.5977], ["N", 0.834, 0.4966, 0.5972], ["N", 0.9968, 0.832, 0.5967], ["N", 0.0051, 0.3376, 0.5967], ["Ga", 0.1676, 0.6662, 0.5538], ["Ga", 0.3335, 0.9999, 0.5533], ["Ga", 0.1674, 0.1666, 0.5535], ["Ga", 0.3344, 0.5013, 0.5538], ["Ga", 0.5, 0.8332, 0.5552], ["Ga", 0.4999, 0.3329, 0.5539], ["Ga", 0.6669, 0.6687, 0.5542], ["Ga", 0.8323, 0.9997, 0.5543], ["Ga", 0.666, 0.1659, 0.5546], ["Ga", 0.8333, 0.4985, 0.5543], ["Ga", 0.9996, 0.8335, 0.5536], ["Ga", 0.0006, 0.3343, 0.554], ["N", 0.0, 0.5, 0.5403], ["N", 0.1667, 0.8333, 0.5403], ["N", 0.0, 0.0, 0.5403], ["N", 0.1667, 0.3333, 0.5403], ["N", 0.3333, 0.6667, 0.5403], ["N", 0.3333, 0.1667, 0.5403], ["N", 0.5, 0.5, 0.5403], ["N", 0.6667, 0.8333, 0.5403], ["N", 0.5, 0.0, 0.5403], ["N", 0.6667, 0.3333, 0.5403], ["N", 0.8333, 0.6667, 0.5403], ["N", 0.8333, 0.1667, 0.5403], ["Ga", 0.0, 0.5, 0.4977], ["Ga", 0.1667, 0.8333, 0.4977], ["Ga", 0.0, 0.0, 0.4977], ["Ga", 0.1667, 0.3333, 0.4977], ["Ga", 0.3333, 0.6667, 0.4977], ["Ga", 0.3333, 0.1667, 0.4977], ["Ga", 0.5, 0.5, 0.4977], ["Ga", 0.6667, 0.8333, 0.4977], ["Ga", 0.5, 0.0, 0.4977], ["Ga", 0.6667, 0.3333, 0.4977], ["Ga", 0.8333, 0.6667, 0.4977], ["Ga", 0.8333, 0.1667, 0.4977], ["N", 0.1667, 0.6667, 0.4837], ["N", 0.3333, 1.0, 0.4837], ["N", 0.1667, 0.1667, 0.4837], ["N", 0.3333, 0.5, 0.4837], ["N", 0.5, 0.8333, 0.4837], ["N", 0.5, 0.3333, 0.4837], ["N", 0.6667, 0.6667, 0.4837], ["N", 0.8333, 1.0, 0.4837], ["N", 0.6667, 0.1667, 0.4837], ["N", 0.8333, 0.5, 0.4837], ["N", 0.0, 0.8333, 0.4837], ["N", 1.0, 0.3333, 0.4837], ["Ga", 0.1667, 0.6667, 0.4411], ["Ga", 0.3333, 1.0, 0.4411], ["Ga", 0.1667, 0.1667, 0.4411], ["Ga", 0.3333, 0.5, 0.4411], ["Ga", 0.5, 0.8333, 0.4411], ["Ga", 0.5, 0.3333, 0.4411], ["Ga", 0.6667, 0.6667, 0.4411], ["Ga", 0.8333, 1.0, 0.4411], ["Ga", 0.6667, 0.1667, 0.4411], ["Ga", 0.8333, 0.5, 0.4411], ["Ga", 0.0, 0.8333, 0.4411], ["Ga", 1.0, 0.3333, 0.4411], ["N", 0.0, 0.5, 0.4272], ["N", 0.1667, 0.8333, 0.4272], ["N", 0.0, 0.0, 0.4272], ["N", 0.1667, 0.3333, 0.4272], ["N", 0.3333, 0.6667, 0.4272], ["N", 0.3333, 0.1667, 0.4272], ["N", 0.5, 0.5, 0.4272], ["N", 0.6667, 0.8333, 0.4272], ["N", 0.5, 0.0, 0.4272], ["N", 0.6667, 0.3333, 0.4272], ["N", 0.8333, 0.6667, 0.4272], ["N", 0.8333, 0.1667, 0.4272], ["Ga", 0.0, 0.5, 0.3846], ["Ga", 0.1667, 0.8333, 0.3846], ["Ga", 0.0, 0.0, 0.3846], ["Ga", 0.1667, 0.3333, 0.3846], ["Ga", 0.3333, 0.6667, 0.3846], ["Ga", 0.3333, 0.1667, 0.3846], ["Ga", 0.5, 0.5, 0.3846], ["Ga", 0.6667, 0.8333, 0.3846], ["Ga", 0.5, 0.0, 0.3846], ["Ga", 0.6667, 0.3333, 0.3846], ["Ga", 0.8333, 0.6667, 0.3846], ["Ga", 0.8333, 0.1667, 0.3846], ["N", 0.1667, 0.6667, 0.3707], ["N", 0.3333, 1.0, 0.3707], ["N", 0.1667, 0.1667, 0.3707], ["N", 0.3333, 0.5, 0.3707], ["N", 0.5, 0.8333, 0.3707], ["N", 0.5, 0.3333, 0.3707], ["N", 0.6667, 0.6667, 0.3707], ["N", 0.8333, 1.0, 0.3707], ["N", 0.6667, 0.1667, 0.3707], ["N", 0.8333, 0.5, 0.3707], ["N", 0.0, 0.8333, 0.3707], ["N", 1.0, 0.3333, 0.3707], ["H", 0.3333, 1.0, 0.3485], ["H", 0.1667, 0.1667, 0.3485], ["H", 0.3333, 0.5, 0.3485], ["H", 0.5, 0.8333, 0.3485], ["H", 0.6667, 0.6667, 0.3485], ["H", 0.6667, 0.1667, 0.3485], ["H", 0.8333, 0.5, 0.3485], ["H", 0.0, 0.8333, 0.3485], ["H", 1.0, 0.3333, 0.3485], ["Ga", 0.0007, 0.4979, 0.0007], ["Ga", 0.1653, 0.8364, 0.9981], ["Ga", 0.9913, 0.9961, 0.0037], ["Ga", 0.1685, 0.333, 0.9996], ["Ga", 0.3329, 0.6696, 0.0018], ["Ga", 0.3292, 0.1655, 0.0013], ["Ga", 0.5016, 0.4986, 0.0017], ["Ga", 0.6681, 0.8353, 0.0018], ["Ga", 0.5019, 0.0058, 0.0008], ["Ga", 0.6626, 0.327, 0.9965], ["Ga", 0.8326, 0.6618, 0.0], ["Ga", 0.8354, 0.1672, 0.994], ["N", 0.1666, 0.6698, 0.0136], ["N", 0.3308, 0.9994, 0.0141], ["N", 0.1623, 0.1638, 0.0145], ["N", 0.3361, 0.5033, 0.0136], ["N", 0.5009, 0.8364, 0.0138], ["N", 0.4978, 0.3317, 0.0142], ["N", 0.668, 0.6664, 0.0144], ["N", 0.8281, 0.9986, 0.0156], ["N", 0.6678, 0.1684, 0.0132], ["N", 0.8311, 0.4947, 0.0129], ["N", 0.9984, 0.8305, 0.0139], ["N", 0.0049, 0.3365, 0.014], ["Ga", 0.1661, 0.6671, 0.0564], ["Ga", 0.3328, 0.9996, 0.0564], ["Ga", 0.1665, 0.1669, 0.0569], ["Ga", 0.3331, 0.4998, 0.0566], ["Ga", 0.5007, 0.8346, 0.0567], ["Ga", 0.5006, 0.3328, 0.0564], ["Ga", 0.6675, 0.6671, 0.0568], ["Ga", 0.8321, 0.001, 0.0571], ["Ga", 0.6681, 0.1678, 0.0555], ["Ga", 0.8323, 0.4982, 0.0559], ["Ga", 0.0001, 0.8326, 0.0565], ["Ga", 0.9997, 0.3328, 0.0559], ["N", 0.0, 0.5, 0.0705], ["N", 0.1667, 0.8333, 0.0705], ["N", 0.0, 0.0, 0.0705], ["N", 0.1667, 0.3333, 0.0705], ["N", 0.3333, 0.6667, 0.0705], ["N", 0.3333, 0.1667, 0.0705], ["N", 0.5, 0.5, 0.0705], ["N", 0.6667, 0.8333, 0.0705], ["N", 0.5, 0.0, 0.0705], ["N", 0.6667, 0.3333, 0.0705], ["N", 0.8333, 0.6667, 0.0705], ["N", 0.8333, 0.1667, 0.0705], ["Ga", 0.0, 0.5, 0.1131], ["Ga", 0.1667, 0.8333, 0.1131], ["Ga", 0.0, 0.0, 0.1131], ["Ga", 0.1667, 0.3333, 0.1131], ["Ga", 0.3333, 0.6667, 0.1131], ["Ga", 0.3333, 0.1667, 0.1131], ["Ga", 0.5, 0.5, 0.1131], ["Ga", 0.6667, 0.8333, 0.1131], ["Ga", 0.5, 0.0, 0.1131], ["Ga", 0.6667, 0.3333, 0.1131], ["Ga", 0.8333, 0.6667, 0.1131], ["Ga", 0.8333, 0.1667, 0.1131], ["N", 0.1667, 0.6667, 0.127], ["N", 0.3333, 1.0, 0.127], ["N", 0.1667, 0.1667, 0.127], ["N", 0.3333, 0.5, 0.127], ["N", 0.5, 0.8333, 0.127], ["N", 0.5, 0.3333, 0.127], ["N", 0.6667, 0.6667, 0.127], ["N", 0.8333, 1.0, 0.127], ["N", 0.6667, 0.1667, 0.127], ["N", 0.8333, 0.5, 0.127], ["N", 0.0, 0.8333, 0.127], ["N", 1.0, 0.3333, 0.127], ["Ga", 0.1667, 0.6667, 0.1696], ["Ga", 0.3333, 1.0, 0.1696], ["Ga", 0.1667, 0.1667, 0.1696], ["Ga", 0.3333, 0.5, 0.1696], ["Ga", 0.5, 0.8333, 0.1696], ["Ga", 0.5, 0.3333, 0.1696], ["Ga", 0.6667, 0.6667, 0.1696], ["Ga", 0.8333, 1.0, 0.1696], ["Ga", 0.6667, 0.1667, 0.1696], ["Ga", 0.8333, 0.5, 0.1696], ["Ga", 0.0, 0.8333, 0.1696], ["Ga", 1.0, 0.3333, 0.1696], ["N", 0.0, 0.5, 0.1835], ["N", 0.1667, 0.8333, 0.1835], ["N", 0.0, 0.0, 0.1835], ["N", 0.1667, 0.3333, 0.1835], ["N", 0.3333, 0.6667, 0.1835], ["N", 0.3333, 0.1667, 0.1835], ["N", 0.5, 0.5, 0.1835], ["N", 0.6667, 0.8333, 0.1835], ["N", 0.5, 0.0, 0.1835], ["N", 0.6667, 0.3333, 0.1835], ["N", 0.8333, 0.6667, 0.1835], ["N", 0.8333, 0.1667, 0.1835], ["Ga", 0.0, 0.5, 0.2261], ["Ga", 0.1667, 0.8333, 0.2261], ["Ga", 0.0, 0.0, 0.2261], ["Ga", 0.1667, 0.3333, 0.2261], ["Ga", 0.3333, 0.6667, 0.2261], ["Ga", 0.3333, 0.1667, 0.2261], ["Ga", 0.5, 0.5, 0.2261], ["Ga", 0.6667, 0.8333, 0.2261], ["Ga", 0.5, 0.0, 0.2261], ["Ga", 0.6667, 0.3333, 0.2261], ["Ga", 0.8333, 0.6667, 0.2261], ["Ga", 0.8333, 0.1667, 0.2261], ["N", 0.1667, 0.6667, 0.2401], ["N", 0.3333, 1.0, 0.2401], ["N", 0.1667, 0.1667, 0.2401], ["N", 0.3333, 0.5, 0.2401], ["N", 0.5, 0.8333, 0.2401], ["N", 0.5, 0.3333, 0.2401], ["N", 0.6667, 0.6667, 0.2401], ["N", 0.8333, 1.0, 0.2401], ["N", 0.6667, 0.1667, 0.2401], ["N", 0.8333, 0.5, 0.2401], ["N", 0.0, 0.8333, 0.2401], ["N", 1.0, 0.3333, 0.2401], ["H", 0.3333, 1.0, 0.2623], ["H", 0.1667, 0.1667, 0.2623], ["H", 0.3333, 0.5, 0.2623], ["H", 0.5, 0.8333, 0.2623], ["H", 0.6667, 0.6667, 0.2623], ["H", 0.6667, 0.1667, 0.2623], ["H", 0.8333, 0.5, 0.2623], ["H", 0.0, 0.8333, 0.2623], ["H", 1.0, 0.3333, 0.2623], ["N", 0.8341, 0.6565, 0.9572], ["Al", 0.4328, 0.0011, 0.8915], ["Al", 0.836, 0.6535, 0.8941], ["O", 0.9476, 0.9805, 0.9632], ["Al", 0.007, 0.6635, 0.9438], ["O", 0.9213, 0.8546, 0.7417], ["O", 0.6548, 0.4516, 0.7031], ["O", 0.3787, 0.3015, 0.7417], ["N", 0.1957, 0.6779, 0.7166], ["O", 0.9543, 0.6586, 0.7006], ["O", 0.0279, 0.5189, 0.9589], ["Be", 0.8327, 0.5259, 0.7194], ["Al", 0.0794, 0.2103, 0.7727], ["O", 0.4648, 0.6754, 0.8118], ["O", 0.4457, 0.9175, 0.7536], ["O", 0.4124, 0.4907, 0.8587], ["O", 0.1407, 0.814, 0.6499], ["N", 0.3103, 0.1233, 0.651], ["Al", 0.9848, 0.6598, 0.6634], ["N", 0.3212, 0.2271, 0.8546], ["Al", 0.6526, 0.7868, 0.8932], ["Be", 0.7531, 0.2899, 0.7426], ["O", 0.1078, 0.0853, 0.7546], ["N", 0.6218, 0.2896, 0.7596], ["O", 0.1498, 0.9439, 0.7097], ["O", 0.089, 0.5436, 0.7778], ["Al", 0.6408, 0.7919, 0.8256], ["Al", 0.3147, 0.9464, 0.7802], ["N", 0.6603, 0.3441, 0.8478], ["O", 0.6639, 0.8046, 0.9593], ["Al", 0.98, 0.9787, 0.891], ["Al", 0.0232, 0.0113, 0.7173], ["N", 0.6745, 0.8841, 0.6558], ["N", 0.1092, 0.0845, 0.9187], ["Al", 0.0097, 0.8279, 0.8399], ["O", 0.5198, 0.5205, 0.9595], ["O", 0.0443, 0.933, 0.8071], ["Al", 0.4368, 0.2391, 0.7745], ["Al", 0.6758, 0.8402, 0.6995], ["Al", 0.7991, 0.0503, 0.8045], ["O", 0.6796, 0.8407, 0.7408], ["Al", 0.0967, 0.4233, 0.9398], ["Be", 0.2797, 0.9583, 0.6551], ["Al", 0.1933, 0.0932, 0.8272], ["Al", 0.4821, 0.1585, 0.9405], ["O", 0.1191, 0.4262, 0.697], ["O", 0.1686, 0.5311, 0.9078], ["Al", 0.8267, 0.8182, 0.9469], ["N", 0.4889, 0.6457, 0.9074], ["O", 0.6309, 0.3091, 0.6508], ["Al", 0.9433, 0.2359, 0.8888], ["Al", 0.4902, 0.1625, 0.6659], ["N", 0.8595, 0.0144, 0.7041], ["Al", 0.4984, 0.6637, 0.9477], ["O", 0.8648, 0.6722, 0.8555], ["Al", 0.6823, 0.3334, 0.8897], ["Al", 0.0335, 0.3536, 0.6626], ["Al", 0.516, 0.4502, 0.7246], ["O", 0.5022, 0.8237, 0.7019], ["N", 0.4437, 0.9783, 0.6526], ["O", 0.3568, 0.3229, 0.9118], ["Al", 0.662, 0.4904, 0.9445], ["Al", 0.28, 0.8051, 0.8389], ["O", 0.589, 0.1615, 0.9021], ["O", 0.0968, 0.3419, 0.8672], ["N", 0.1949, 0.3425, 0.6501], ["O", 0.9681, 0.2548, 0.9255], ["O", 0.8815, 0.1984, 0.6512], ["Al", 0.0069, 0.5824, 0.8064], ["N", 0.3474, 0.6575, 0.6554], ["Al", 0.7466, 0.7119, 0.739], ["Al", 0.2208, 0.3487, 0.7175], ["O", 0.3913, 0.9583, 0.856], ["Al", 0.6969, 0.4761, 0.7719], ["Al", 0.2394, 0.3415, 0.848], ["Al", 0.0844, 0.5014, 0.87], ["Al", 0.4635, 0.7972, 0.7857], ["Al", 0.526, 0.1057, 0.7378], ["O", 0.7932, 0.1515, 0.8335], ["O", 0.3924, 0.8363, 0.9093], ["O", 0.6315, 0.8597, 0.8618], ["Al", 0.7327, 0.5335, 0.8343], ["O", 0.8225, 0.9364, 0.8276], ["O", 0.3176, 0.1648, 0.96], ["N", 0.3529, 0.1039, 0.805], ["N", 0.1654, 0.834, 0.9554], ["O", 0.9751, 0.6373, 0.9064], ["O", 0.4579, 0.1384, 0.7037], ["O", 0.8251, 0.5377, 0.8019], ["Al", 0.378, 0.7646, 0.7307], ["N", 0.3311, 0.0492, 0.9138], ["O", 0.8773, 0.0615, 0.8811], ["O", 0.5157, 0.3869, 0.8031], ["O", 0.8252, 0.6381, 0.6496], ["N", 0.6278, 0.3211, 0.956], ["O", 0.2495, 0.6568, 0.8608], ["N", 0.0295, 0.5197, 0.6539], ["Al", 0.2571, 0.1369, 0.891], ["Al", 0.1894, 0.6056, 0.6794], ["O", 0.6482, 0.6303, 0.827], ["Al", 0.0667, 0.4827, 0.7362], ["N", 0.1734, 0.1798, 0.7017], ["O", 0.1404, 0.8315, 0.7628], ["O", 0.6323, 0.9158, 0.7967], ["Al", 0.3364, 0.6671, 0.8952], ["Be", 0.2897, 0.2802, 0.9428], ["O", 0.339, 0.828, 0.8028], ["Al", 0.4769, 0.4736, 0.8936], ["N", 0.1427, 0.3714, 0.7507], ["Al", 0.1773, 0.1686, 0.6626], ["N", 0.8204, 0.811, 0.9055], ["O", 0.3905, 0.475, 0.7022], ["O", 0.8599, 0.3378, 0.8816], ["Al", 0.0285, 0.1503, 0.9448], ["O", 0.694, 0.6915, 0.6995], ["O", 0.5243, 0.5178, 0.6503], ["O", 0.9786, 0.466, 0.836], ["Be", 0.2065, 0.0101, 0.9373], ["O", 0.8262, 0.6, 0.7475], ["O", 0.6991, 0.1308, 0.7337], ["Be", 0.7814, 0.0035, 0.8542], ["O", 0.5962, 0.5589, 0.7554], ["O", 0.4725, 0.0065, 0.9601], ["O", 0.3636, 0.6993, 0.9599], ["N", 0.66, 0.4898, 0.9017], ["Al", 0.4892, 0.8456, 0.6639], ["N", 0.1556, 0.2416, 0.8093], ["Al", 0.234, 0.5056, 0.7796], ["Al", 0.6753, 0.5607, 0.6731], ["N", 0.2635, 0.4089, 0.8094], ["O", 0.3577, 0.076, 0.7516], ["N", 0.1794, 0.3273, 0.9581], ["Al", 0.8115, 0.3133, 0.843], ["Al", 0.2946, 0.1251, 0.72], ["Al", 0.4613, 0.5137, 0.8193], ["Al", 0.3366, 0.8468, 0.9454], ["Al", 0.8533, 0.0345, 0.6648], ["Al", 0.3655, 0.4989, 0.6642], ["O", 0.0042, 0.0334, 0.6496], ["O", 0.3691, 0.6562, 0.7601], ["O", 0.8875, 0.1124, 0.7713], ["O", 0.1007, 0.7405, 0.8273], ["Al", 0.0437, 0.9164, 0.7701], ["N", 0.0954, 0.9804, 0.8624], ["Al", 0.7799, 0.0289, 0.7393], ["Al", 0.4692, 0.2413, 0.8327], ["Al", 0.0982, 0.776, 0.7244], ["O", 0.8858, 0.4152, 0.7294]]}, "definitions": "The barrier for holes is the channel's valence edge less the insulator's, and that for electrons is the insulator's conduction edge less the channel's. By our own rule, the glass's valence edge passes over one filled level for every 20 anions, which in oxides usually puts it 0.2 to 0.7 eV under the highest, and with nitrogen can put it further. Its conduction edge passes over up to as many empty levels that are spread over fewer than ten atoms.", "run_times": ["r²SCAN and HSE06 on the channel's crystal (4 atoms): 11 s on 16 vCPUs (Intel Xeon).", "melt, quench and vibrations of the glass with PET-MAD, 6 runs (131 atoms): 2,714 to 2,828 s each on 4 vCPUs (AMD EPYC).", "r²SCAN relaxation of the glass in the DFT code, 6 runs (131 atoms): 137 to 775 s each on 16 vCPUs (Intel Xeon).", "levels of the glass in the DFT code, once with HSE06 and twice with dielectric-dependent PBE0, 6 runs (131 atoms): 195 to 457 s each on 16 vCPUs (Intel Xeon).", "melt and quench of the insulator on the channel with PET-MAD, 10 runs (316 atoms): 913 to 2,798 s each on 16 vCPUs (AMD EPYC, Intel Xeon).", "r²SCAN relaxation of the stack in the DFT code, 10 runs (406 atoms): 286 to 985 s each on 16 vCPUs (Intel Xeon)."]}